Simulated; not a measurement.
{"formula": "KCeCu2P2", "space_group": "P-3m1", "property": "electric field gradients and quadrupole couplings", "method": {"name": "r²SCAN", "program": "dft", "known_error": "In our tests on 74 crystals, none a known magnet or with a U, 83 quadrupole couplings lay typically 10% from the measured ones, but small ones can be far off, and in four salts with nearly degenerate d orbitals Fe's Mössbauer splittings were mostly 1.6 to 3 times too large."}, "notes": ["The gradients are for atoms at rest. Vzz is the tensor's principal value of largest size. A coupling is the size of eQVzz/h, for the isotope's tabulated quadrupole moment Q (Stone, IAEA, INDC(NDS)-0833, 2021).", "Spin–orbit coupling is left out, which can move the gradients at and beside Ce. In our tests it moved some heavy elements' by next to nothing, and Bi's in Bi₂Se₃ by over half.", "The gradients are those of the magnetic state, whose order, uneven filling of the orbitals or slight distortion can give a site a gradient or an asymmetry that the structure's symmetry forbids. Where it makes a site's atoms differ, the largest is given. An NQR line leaves out the hyperfine field of that order, which would split it.", "The remaining notes are on the crystal's structure and ground state.", "r²SCAN leaves the 4f electron of trivalent Ce at the Fermi level, which can make an insulator a metal. A partly filled 4f shell has several states in r²SCAN, and a calculation can end in one that is up to 0.1 eV per atom above the lowest.", "r²SCAN can give a metal moments that are too large, or that the real one lacks, and can choose the wrong order."], "caution": "Some of these results are doubtful; see the notes after them.", "structure": {"cell": {"a": 4.055, "c": 8.856}, "sites": [["K", "1a", 0, 0, 0], ["Ce", "1b", 0, 0, 0.5], ["Cu", "2d", "1/3", "2/3", 0.2762], ["P", "2d", "1/3", "2/3", 0.7135]], "relaxed_in": "r²SCAN", "starting_structure": "a calculated one from the Alexandria database"}, "values": {"sites": {"K": {"Vzz_1e21_V_per_m2": -2.55, "asymmetry": 0.0, "isotope": "39K", "quadrupole_coupling_size_MHz": 3.72, "highest_NQR_line_MHz": 1.86}, "Ce": {"Vzz_1e21_V_per_m2": null}, "Cu": {"Vzz_1e21_V_per_m2": 10.4, "asymmetry": 0.0, "Vzz_axis": "along c", "isotope": "63Cu", "quadrupole_coupling_size_MHz": 55.3, "highest_NQR_line_MHz": 27.6}, "P": {"Vzz_1e21_V_per_m2": -1.78, "asymmetry": 0.0}}}, "ground_state": {"method": "r²SCAN", "program": "dft", "energy_above_hull_meV_per_atom": 0, "magnetic_order": "ferromagnetic", "kind_of_order_is_decided_in_this_method": false}, "notes_on_the_results": {"notes": ["In 10²¹ V/m², Vzz comes out as +3.02 (asymmetry 0.00) at Ce. That isn't given as a value, since the f shell may be partly filled, and this calculation can't be relied on for which of its orbitals are filled.", "By Löwdin's projections, Cu's d orbitals hold 9.73 electrons, and dxy + dx²−y² − (dxz + dyz)/2 − dz² is −0.04, with z along the axis of Vzz. These counts move charge from anions to cations, so they compare only between sites with like neighbours, and to about 0.03 electron. A positive imbalance makes Vzz more positive, but uneven p orbitals, which aren't counted, often outweigh it.", "At K and P, a coarser mesh of k-points may change the gradient by up to a quarter, or by 0.04 × 10²¹ V/m² where it is small.", "The remaining notes are on the crystal's structure and ground state.", "The magnetic order is undecided, since the lowest states are too close to rank with confidence."]}, "run_times": {"this_property": ["r²SCAN single point with electric field gradients, 2 runs (6 atoms, spin-polarised): 2.0 min (1,944 k-points) and 2.4 min (4,000 k-points) on 16 vCPUs (Intel Xeon).", "r²SCAN single point (6 atoms, 882 k-points, spin-polarised): 3.8 min on 4 vCPUs (Intel Xeon).", "Together these used 85 vCPU-minutes."]}}